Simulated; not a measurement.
{"material": "amorphous SiO₂/largely crystalline HfO₂ with an oxide layer of 75% Al and 25% Gd", "family": "dipole layers between amorphous silica and largely crystalline hafnia", "design": {"dopant": "Al", "codopant": "Gd", "share": 25}, "added_cations_1e14_per_cm2": {"Al": 5.44, "Gd": 1.81}, "method": "Learned potentials made this structure. NEP89 quenched the two films, and PET-MAD relaxed them, and then, with every mass set to 25 u, melted the middle of the stack at 5000 K, held it at 3200 K for 4.5 ps, cooled it to 1400 K in 9 ps and then to 100 K, and relaxed it. r²SCAN in VASP at 420 eV (PAW, Γ point, dipole correction) then relaxed it for up to 12 steps, towards 0.12 eV/Å. Atoms tagged 0 stayed where the potentials put them, and those tagged 2 moved as one body. A threshold shift is the vacuum step of a blank, which is the same stack with a layer of HfO₂, less this stack's. The learned potential is poor for open 4f shells, so it melted Y in place of Gd, and only the DFT relaxation tells the two apart. There Gd is trivalent, with its 4f electrons held in the core, so their levels are left out of the gap. Our DFT code has no PAW file of Eu, Gd or Yb with 4f in the core, so VASP calculated these cells. The undoped ones are our DFT code's.", "check_against_measurements": "This method missed its check: for six elements, differences between mean shifts were 0.32 V off, where 0.25 was allowed and predicting no change gives 0.44. That supports a large change's direction, and not its size. The other quantities are unchecked. Measured with Al alone, in other stacks: +40 mV for each 10¹⁴/cm² (Suarez-Segovia et al., IEEE Electron Device Letters), and +0.12 V for 0.56 nm of its oxide (Zheng et al., IEEE Transactions on Electron Devices, 2022). Measured with Gd alone, in other stacks: about −0.35 V from a cap of unknown dose, though +0.11 V without the gate's silicon overlayer (Caraveo-Frescas et al., Applied Physics Letters, 2012).", "limits": "There is no silicon channel, gate metal or fixed charge, and the layer was put at the interface by hand. The potentials have no explicit long-range electrostatics. PET-MAD's energies favour large dipoles more than r²SCAN's do, so it probably exaggerates differences between layers. The slab's free faces can set its gap. The melt's height is fixed by an assumed volume for each oxide, which the added thickness mostly repeats.", "note": "This is one small glass. Its step scatters from glass to glass by 0.6 to 1.2 V, depending on the layer, so only the mean of many is a prediction. A state's shares are of its weight inside VASP's PAW spheres, and another division would give other shares.", "zero_of_the_shifts": "The blank only adds HfO₂ to HfO₂, which should shift nothing, yet its vacuum step lies 0.26 ± 0.05 V from that of the stack with no layer, for an unknown cause. So the zero of these shifts is unsure by about that much, and those from the blank were mostly more negative than the measured ones. This layer's mean shift is negative from the blank and positive from the stack with no layer, so the calculation doesn't show which way it moves a threshold.", "threshold_shift_of_all_cells_V": {"mean": -0.094, "standard_error": 0.076, "cells": 127, "mean_from_the_stack_with_no_layer": 0.171}, "r2SCAN": {"vacuum_step_hafnia_less_silica_eV": -0.821, "slab_gap_eV": 4.095, "highest_filled_state_shares": {"O": 0.93, "Si": 0.0, "Hf": 0.06, "Al": 0.0, "Gd": 0.0}, "lowest_empty_state_shares": {"O": 0.14, "Si": 0.0, "Hf": 0.86, "Al": 0.0, "Gd": 0.0}, "threshold_shift_V": 0.087, "largest_force_left_eV_per_angstrom": 0.051, "dopants": {"Al": {"effective_coordination_number": 4.12, "oxygen_bond_angstrom": 1.805, "share_of_its_oxygens_on_Si": 0.14, "share_of_its_oxygens_on_Hf": 0.71}, "Gd": {"effective_coordination_number": 5.0, "oxygen_bond_angstrom": 2.277, "share_of_its_oxygens_on_Si": 0.25, "share_of_its_oxygens_on_Hf": 0.67}}, "Si_O_Si_bridges": 46, "oxygens_on_one_Si": 4, "O_O_bonds": 0}, "structure_from_the_learned_potentials": {"cell_angstrom": [10.5, 10.5, 29.0], "elements": "O O Si O O O O O O O Si O O O Si Si O O Si Si O O Si Si O O Si O Si Si O Si Si Si Si Si O Si Si O Si O Si O O O O O Si O O O O O O Si O O O O O O O Si O O Si O O O O O O Hf Hf Hf O O O Hf O O O O O Hf O O O Hf Hf Hf O O O Hf O O O O O Hf O O O O O O O Hf O O O O Hf O Hf O O Hf Hf O O O Hf O O O O O Hf O Hf Hf Hf Hf O Hf O O O Hf O Hf Al O O Gd O Gd O O O Al Al Al O O Al Al O O O O", "tags": "10100010110100101111011010000011100011111111101011110000100000100001011122112221211122111112122221211212212122121111121221112222222111121112222111111111111111111111", "positions_angstrom": [[8.429, 8.689, 10.215], [10.096, 2.97, 6.284], [0.905, 9.903, 11.47], [10.276, 7.886, 8.407], [8.275, 9.634, 7.763], [0.673, 5.413, 7.525], [8.506, 5.04, 10.468], [6.567, 9.819, 5.618], [1.134, 6.215, 9.984], [0.783, 0.856, 12.144], [7.968, 6.648, 6.632], [5.56, 6.393, 13.136], [10.433, 0.871, 7.828], [6.603, 4.826, 8.625], [6.154, 7.494, 12.026], [10.237, 1.318, 6.273], [4.681, 3.712, 13.364], [7.708, 9.323, 16.763], [7.772, 1.655, 11.978], [2.226, 5.482, 11.006], [8.426, 7.992, 5.777], [3.808, 2.117, 11.37], [5.965, 4.704, 13.133], [3.906, 7.888, 8.183], [3.338, 6.697, 11.166], [9.047, 0.356, 5.649], [1.273, 0.52, 8.659], [5.052, 3.951, 6.803], [8.095, 9.594, 6.151], [8.754, 8.41, 8.715], [6.297, 4.475, 11.537], [3.572, 8.272, 11.12], [3.204, 2.67, 9.978], [2.573, 0.771, 6.119], [4.541, 2.48, 7.254], [5.128, 10.182, 6.284], [2.372, 9.18, 11.888], [0.062, 2.295, 12.581], [8.567, 9.104, 11.744], [7.561, 8.108, 12.565], [6.916, 5.264, 10.215], [4.937, 8.585, 11.976], [4.665, 2.155, 12.758], [2.838, 4.239, 10.128], [1.931, 5.033, 12.5], [2.347, 10.496, 7.555], [6.269, 1.884, 12.49], [4.578, 6.407, 8.034], [9.217, 3.581, 10.245], [10.469, 3.255, 11.236], [6.39, 6.778, 10.59], [8.1, 2.412, 10.56], [7.896, 7.128, 8.202], [5.435, 1.147, 6.966], [3.135, 2.264, 6.458], [9.962, 4.317, 7.246], [7.95, 0.062, 11.847], [4.354, 2.448, 8.86], [2.32, 7.533, 7.944], [6.473, 6.124, 6.275], [8.878, 5.3, 6.522], [1.109, 0.936, 5.438], [3.912, 8.686, 9.605], [0.96, 6.769, 8.419], [9.624, 3.639, 8.693], [4.681, 8.892, 7.169], [5.628, 5.337, 7.426], [1.916, 1.798, 9.453], [3.78, 10.468, 5.36], [10.162, 9.024, 12.072], [0.847, 2.798, 13.853], [0.898, 9.968, 9.852], [5.711, 5.71, 21.63], [6.966, 2.208, 23.211], [8.348, 3.873, 18.364], [5.701, 2.332, 19.5], [8.434, 5.712, 21.816], [5.712, 2.209, 21.629], [5.674, 0.459, 23.586], [0.274, 6.891, 15.927], [5.672, 7.465, 23.585], [1.769, 7.258, 20.011], [9.894, 0.49, 19.79], [9.066, 5.79, 18.581], [0.419, 3.961, 23.578], [9.55, 7.46, 22.104], [4.836, 8.757, 14.974], [6.76, 7.299, 18.901], [6.922, 3.988, 19.851], [3.253, 0.416, 18.06], [8.747, 0.465, 17.938], [6.968, 9.207, 23.211], [7.734, 9.626, 19.212], [3.186, 2.211, 21.825], [5.714, 9.206, 21.628], [9.549, 3.96, 22.103], [0.42, 0.46, 23.578], [4.501, 7.487, 19.946], [8.436, 9.21, 21.817], [4.41, 3.913, 19.892], [6.193, 6.931, 15.912], [4.298, 7.463, 22.116], [8.973, 2.086, 12.994], [8.116, 7.459, 23.634], [2.861, 3.961, 23.638], [2.412, 3.961, 15.891], [5.673, 3.963, 23.586], [1.667, 4.162, 19.156], [8.113, 3.96, 23.63], [1.711, 9.209, 23.211], [9.808, 3.885, 20.029], [0.419, 7.46, 23.578], [0.523, 5.351, 14.847], [9.791, 2.393, 18.018], [5.666, 5.571, 19.277], [0.907, 8.649, 15.14], [0.683, 2.228, 19.474], [0.462, 5.704, 21.622], [8.769, 4.153, 16.361], [1.712, 5.708, 23.21], [6.968, 5.71, 23.211], [10.318, 9.187, 17.762], [4.771, 0.438, 19.888], [4.426, 2.209, 17.884], [9.549, 0.461, 22.105], [3.184, 9.213, 21.825], [2.86, 0.461, 23.64], [3.185, 5.712, 21.824], [0.459, 2.208, 21.623], [8.115, 0.459, 23.633], [4.3, 0.461, 22.117], [1.947, 0.472, 19.653], [8.56, 7.802, 18.193], [0.915, 9.139, 19.584], [5.844, 9.116, 19.485], [4.3, 3.963, 22.114], [2.621, 8.913, 18.368], [3.099, 3.825, 17.74], [1.896, 2.093, 17.79], [0.461, 9.206, 21.623], [8.432, 2.21, 21.817], [1.713, 2.21, 23.21], [2.858, 7.461, 23.639], [0.386, 5.755, 19.488], [7.469, 5.461, 15.984], [4.033, 1.072, 13.732], [8.81, 6.869, 16.281], [0.155, 3.015, 15.901], [6.625, 4.897, 17.551], [3.08, 9.809, 14.339], [5.097, 9.511, 17.638], [9.956, 0.744, 16.176], [9.777, 7.718, 19.92], [0.619, 9.961, 16.272], [3.057, 7.236, 18.802], [2.172, 4.95, 14.286], [3.896, 5.79, 18.117], [6.957, 4.734, 14.374], [6.092, 8.745, 16.319], [4.815, 6.967, 14.797], [7.304, 1.839, 18.339], [3.252, 6.311, 14.695], [1.133, 6.475, 17.653], [2.329, 0.038, 16.256]]}, "structure_after_r2SCAN": {"cell_angstrom": [10.5, 10.5, 29.0], "elements": "O O Si O O O O O O O Si O O O Si Si O O Si Si O O Si Si O O Si O Si Si O Si Si Si Si Si O Si Si O Si O Si O O O O O Si O O O O O O Si O O O O O O O Si O O Si O O O O O O Hf Hf Hf O O O Hf O O O O O Hf O O O Hf Hf Hf O O O Hf O O O O O Hf O O O O O O O Hf O O O O Hf O Hf O O Hf Hf O O O Hf O O O O O Hf O Hf Hf Hf Hf O Hf O O O Hf O Hf Al O O Gd O Gd O O O Al Al Al O O Al Al O O O O", "tags": "10100010110100101111011010000011100011111111101011110000100000100001011122112221211122111112122221211212212122121111121221112222222111121112222111111111111111111111", "positions_angstrom": [[8.4, 8.724, 10.198], [10.096, 2.97, 6.284], [0.857, 9.873, 11.425], [10.276, 7.886, 8.407], [8.275, 9.634, 7.763], [0.673, 5.413, 7.525], [8.501, 5.059, 10.466], [6.567, 9.819, 5.618], [1.105, 6.22, 9.969], [0.772, 0.821, 12.113], [7.968, 6.648, 6.632], [5.44, 6.452, 13.01], [10.433, 0.871, 7.828], [6.603, 4.826, 8.625], [6.121, 7.547, 11.954], [10.237, 1.318, 6.273], [4.644, 3.796, 13.312], [7.544, 9.482, 16.46], [7.75, 1.689, 11.97], [2.232, 5.495, 10.936], [8.426, 7.992, 5.777], [3.802, 2.156, 11.36], [5.901, 4.786, 13.017], [3.906, 7.888, 8.183], [3.342, 6.717, 11.058], [9.047, 0.356, 5.649], [1.273, 0.52, 8.659], [5.052, 3.951, 6.803], [8.095, 9.594, 6.151], [8.754, 8.41, 8.715], [6.221, 4.512, 11.437], [3.552, 8.297, 11.064], [3.198, 2.68, 9.964], [2.573, 0.771, 6.119], [4.541, 2.48, 7.254], [5.128, 10.182, 6.284], [2.327, 9.161, 11.82], [0.069, 2.284, 12.516], [8.523, 9.132, 11.73], [7.511, 8.142, 12.545], [6.919, 5.306, 10.18], [4.924, 8.65, 11.877], [4.653, 2.231, 12.75], [2.83, 4.253, 10.054], [1.93, 5.045, 12.414], [2.347, 10.496, 7.555], [6.262, 1.957, 12.498], [4.578, 6.407, 8.034], [9.196, 3.594, 10.233], [10.471, 3.234, 11.173], [6.408, 6.828, 10.531], [8.068, 2.441, 10.546], [7.896, 7.128, 8.202], [5.435, 1.147, 6.966], [3.135, 2.264, 6.458], [9.962, 4.317, 7.246], [7.924, 0.096, 11.823], [4.354, 2.448, 8.86], [2.32, 7.533, 7.944], [6.473, 6.124, 6.275], [8.878, 5.3, 6.522], [1.109, 0.936, 5.438], [3.883, 8.746, 9.561], [0.96, 6.769, 8.419], [9.624, 3.639, 8.693], [4.681, 8.892, 7.169], [5.628, 5.337, 7.426], [1.92, 1.787, 9.458], [3.78, 10.468, 5.36], [10.119, 9.01, 12.035], [0.897, 2.8, 13.743], [0.863, 9.95, 9.814], [5.467, 5.858, 21.286], [6.722, 2.356, 22.867], [8.143, 4.005, 18.098], [5.495, 2.465, 19.179], [8.19, 5.86, 21.472], [5.468, 2.357, 21.285], [5.43, 0.607, 23.242], [0.125, 7.029, 15.664], [5.428, 7.613, 23.241], [1.547, 7.411, 19.716], [9.657, 0.623, 19.491], [8.864, 5.947, 18.304], [0.175, 4.109, 23.233], [9.306, 7.608, 21.76], [4.711, 8.884, 14.715], [6.554, 7.447, 18.63], [6.679, 4.134, 19.546], [3.028, 0.568, 17.799], [8.517, 0.608, 17.648], [6.724, 9.355, 22.867], [7.489, 9.769, 18.892], [2.942, 2.359, 21.481], [5.47, 9.353, 21.283], [9.304, 4.108, 21.759], [0.176, 0.608, 23.234], [4.265, 7.628, 19.612], [8.192, 9.357, 21.473], [4.179, 4.046, 19.537], [6.066, 7.089, 15.691], [4.054, 7.611, 21.771], [8.983, 2.109, 12.955], [7.871, 7.606, 23.29], [2.616, 4.108, 23.293], [2.342, 4.135, 15.695], [5.428, 4.111, 23.242], [1.424, 4.311, 18.87], [7.869, 4.108, 23.285], [1.467, 9.357, 22.867], [9.577, 4.032, 19.712], [0.174, 7.608, 23.234], [0.395, 5.46, 14.639], [9.56, 2.501, 17.762], [5.458, 5.736, 18.966], [0.706, 8.782, 14.878], [0.449, 2.365, 19.179], [0.218, 5.852, 21.277], [8.645, 4.319, 16.156], [1.468, 5.856, 22.866], [6.723, 5.858, 22.866], [10.109, 9.324, 17.482], [4.532, 0.578, 19.571], [4.22, 2.322, 17.596], [9.305, 0.609, 21.761], [2.94, 9.361, 21.481], [2.616, 0.609, 23.296], [2.94, 5.86, 21.48], [0.215, 2.356, 21.279], [7.871, 0.607, 23.288], [4.056, 0.609, 21.772], [1.704, 0.619, 19.352], [8.346, 7.953, 17.916], [0.707, 9.281, 19.284], [5.608, 9.247, 19.174], [4.056, 4.111, 21.77], [2.421, 9.068, 18.081], [2.939, 3.958, 17.552], [1.686, 2.263, 17.521], [0.217, 9.354, 21.279], [8.188, 2.357, 21.473], [1.469, 2.358, 22.865], [2.614, 7.608, 23.294], [0.177, 5.911, 19.185], [7.369, 5.63, 15.767], [4.019, 1.175, 13.74], [8.676, 7.024, 16.022], [0.056, 3.146, 15.73], [6.449, 5.055, 17.272], [2.91, 9.932, 14.168], [4.909, 9.674, 17.331], [9.725, 0.877, 15.904], [9.562, 7.869, 19.605], [0.375, 10.094, 15.998], [2.797, 7.36, 18.455], [2.083, 5.107, 14.175], [3.702, 5.933, 17.812], [6.966, 4.867, 14.176], [5.937, 8.914, 16.044], [4.668, 7.102, 14.619], [7.09, 1.994, 18.04], [3.073, 6.541, 14.512], [1.012, 6.656, 17.385], [2.068, 0.196, 16.027]]}, "run_times": ["melt and quench of 2 cells with the learned potential PET-MAD, 64 runs (164 atoms): 2,095 to 5,584 s each on 4 vCPUs (AMD EPYC, Intel Xeon).", "r²SCAN relaxation in VASP, 128 runs (164 atoms): 663 to 18,390 s each on 16 vCPUs (AMD EPYC, Intel Xeon).", "HSE06 single point in VASP, 4 runs (164 atoms): 1,049 to 1,639 s each on 16 vCPUs (AMD EPYC, Intel Xeon)."]}